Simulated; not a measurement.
{"formula": "TiNiGe2", "space_group": "P4/nmm", "property": "plasma frequency and Fermi velocity", "method": {"name": "r²SCAN", "program": "The DFT code and BoltzTraP2 26.3.1", "known_error": "In our tests on 28 metals, its plasma frequencies missed the measured ones by 13% in the median and were mostly too high, most of all in the magnets Fe and FeSn, at 1.7 and 2.6 times the measured."}, "notes": ["BoltzTraP2 interpolated the bands from 7436 irreducible k-points. The sums over the Fermi surface are at 300 K, without spin–orbit coupling. The plasma frequency is Drude's, unscreened. All electrons are taken to have one mean free path λ, which isn't calculated. Correlations that make electrons heavier are left out.", "These are the figures of the magnetic order that is given, and can change much with that order."], "caution": "The crystal's structure or ground state is in some doubt; see the notes after the results.", "values": {"plasma_frequency_eV": 3.81, "rms_fermi_velocity_1e5_m_per_s": 3.54, "resistivity_times_mean_free_path_1e-16_ohm_m2": 13.2, "lowest_plasma_frequency_eV": 3.28, "highest_plasma_frequency_eV": 4.05, "resistivity_times_mean_free_path_along_best_axis_1e-16_ohm_m2": 11.6, "resistivity_times_mean_free_path_along_worst_axis_1e-16_ohm_m2": 18.0, "spin_polarisation_of_current_percent": 15}, "structure": {"origin_choice": 2, "cell": {"a": 3.68, "c": 8.563}, "sites": [["Ti", "2c", 0.25, 0.25, 0.2599], ["Ni", "2a", 0.75, 0.25, 0], ["Ge", "2b", 0.75, 0.25, 0.5], ["Ge", "2c", 0.25, 0.25, 0.8248]], "relaxed_in": "r²SCAN", "starting_structure": "a calculated one from the Alexandria database"}, "ground_state": {"method": "r²SCAN", "program": "dft", "energy_above_hull_meV_per_atom": 122, "magnetic_order": "ferromagnetic", "kind_of_order_is_decided_in_this_method": false}, "notes_on_the_results": {"notes": ["The plasma frequency is 4.05 eV in the ab plane and 3.28 along c, with a root mean square of 3.81.", "The resistivity times λ is 11.6 × 10⁻¹⁶ Ω m² in the ab plane and 18.0 along c, with a harmonic mean of 13.2.", "The mean plasma frequency is 2.89 eV for the majority spin and 2.49 eV for the minority spin, which add in squares. In these sums the two spins have 0.38 and 0.26 states per eV and atom, with root-mean-square velocities of 3.47 and 3.65 × 10⁵ m/s. With one relaxation time, the current's spin polarisation is 15%, in favour of the majority spin.", "The remaining notes are on the crystal's structure and ground state.", "The magnetic order is undecided, since the lowest states are too close to rank with confidence. DFT often gives a metal weak moments that the real one lacks, so this one's may not be real."]}, "run_times": {"this_property": ["r²SCAN single point with band energies, 21 runs (8 atoms, 784 k-points, spin-polarised): from 12 s (bands at 420 k-points) to 30 s (bands at 929 k-points) on 16 vCPUs (AMD EPYC), summing to 7.8 min.", "BoltzTraP2, band interpolation and Boltzmann transport, 5 runs (8 atoms, 9 bands): from 7 s (75 irreducible k-points) to 83 s (2,736 irreducible k-points) on 4 vCPUs (AMD EPYC), summing to 2.0 min.", "BoltzTraP2, band interpolation and Boltzmann transport (8 atoms, 9 bands, 7,436 irreducible k-points): 5.2 min on 32 vCPUs (AMD EPYC).", "Together these used 5.0 vCPU-hours."]}}